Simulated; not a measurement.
{"formula": "AlSe", "space_group": "C2/m", "property": "Bader charges", "method": {"name": "r²SCAN+rVV10, with Bader's analysis of the density", "program": "our DFT code", "known_error": "In our tests on over 100 crystals, our DFT code's and VASP's mean charges of an element differed by 0.01 e in the median, and by about 0.3 e at most, in perchlorates, where our DFT code's match a calculation with all the electrons."}, "notes": ["A Bader charge is not an oxidation state: in a salt it's usually smaller, and in an alloy it also counts how the atoms share the space.", "Our own script averages the atoms' charges, and gives any maximum of the density on a bond between two like atoms of a non-metal or metalloid to those atoms.", "The remaining notes are on the crystal's structure and ground state.", "The gap in r²SCAN+rVV10 is typically 20 to 30% too narrow, by our tests."], "caution": "Some of these results are doubtful; see the notes after them.", "structure": {"cell": {"a": 16.865, "b": 3.759, "c": 9.94, "beta": 106.15}, "sites": [["Al", "4i", 0.0703, 0, 0.0925], ["Al", "4i", 0.2467, 0, 0.6993], ["Al", "4i", 0.3567, 0, 0.5701], ["Se", "4i", 0.0515, 0, 0.3307], ["Se", "4i", 0.3485, 0, 0.3206], ["Se", "4i", 0.3411, 0, 0.9363]], "relaxed_in": "r²SCAN+rVV10", "starting_structure": "a calculated one from the Alexandria database"}, "values": {"mean_charges_e": {"Al": null, "Se": -1.5}, "mean_basin_volumes_Å3": {"Al": 8.9, "Se": 38.6}, "electrons_outside_the_atoms_per_formula_unit": null}, "ground_state": {"method": "r²SCAN+rVV10", "program": "our DFT code", "energy_above_hull_meV_per_atom": 33, "magnetic_order": "none"}, "notes_on_the_results": {"notes": ["The density has maxima away from the nuclei, whose 0.38 electrons per formula unit belong to no atom.", "Some are so faint that a small change of the density could remove them. Al has +1.88 e with them and about +1.50 without, so its charge is not settled.", "The basins leave out 6% of the cell, where the density is under 0.001 electrons per bohr³ or belongs to no atom.", "The remaining notes are on the crystal's structure and ground state.", "Another structure of this formula, one built by analogy with a form of GaSe, in space group R3m, lies 21 meV per atom below the crystal."]}, "run_times": {"this_property": ["Our DFT code, r²SCAN+rVV10 single point with Bader charges (12 atoms, 144 k-points): 11 s on 16 vCPUs (AMD EPYC)."]}}